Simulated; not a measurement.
{"formula": "C9H12CuN4O4", "space_group": "P-1", "property": "band gap", "method": {"name": "HSE06, without phonons or spin–orbit coupling", "program": "dft", "known_error": "In our tests on nine magnetic oxides of copper, HSE06's gap was always wider than the measured one, by 1.4 eV on average."}, "notes": ["Excitations within a partly filled d shell can absorb light far below this gap.", "Coordinates of k are in the reciprocal axes of the conventional cell.", "The remaining notes are on the crystal's structure and ground state.", "r²SCAN binds monovalent Cu in oxides too weakly against divalent Cu and the metal, by about 0.1 eV for each Cu atom in our test against measurement. So it makes Cu₂O unstable against CuO and Cu, though the real one is stable.", "r²SCAN+rVV10 can choose the wrong magnetic order, or give one to a crystal that really has none."], "values": {"band_gap_eV": 3.95, "gap_type": "direct", "valence_top_at": "zone-boundary point k = (0, 0.5, 0.5)", "conduction_bottom_at": "zone-boundary point k = (0, 0.5, 0.5)", "least_direct_gap_eV": 3.95, "sizes_of_the_largest_moments_within_atomic_spheres_μB": {"Cu": 0.74}}, "structure": {"cell": {"a": 6.674, "b": 7.574, "c": 11.668, "alpha": 72.95, "beta": 86.91, "gamma": 77.16}, "sites": [["Cu", "2i", 0.0744, 0.4453, 0.3424], ["C", "2i", 0.0938, 0.1404, 0.7008], ["C", "2i", 0.1796, 0.1124, 0.5311], ["C", "2i", 0.2268, 0.742, 0.9879], ["C", "2i", 0.2534, 0.6175, 0.1158], ["C", "2i", 0.256, 0.0518, 0.4273], ["C", "2i", 0.2895, 0.1563, 0.2216], ["C", "2i", 0.3498, 0.8672, 0.431], ["C", "2i", 0.3857, 0.9757, 0.218], ["C", "2i", 0.4164, 0.8295, 0.3242], ["O", "2i", 0.0896, 0.5809, 0.1713], ["O", "2i", 0.2268, 0.6234, 0.6935], ["O", "2i", 0.2795, 0.2448, 0.9491], ["O", "2i", 0.4282, 0.5582, 0.1624], ["N", "2i", 0.045, 0.3144, 0.6246], ["N", "2i", 0.1008, 0.2959, 0.515], ["N", "2i", 0.1775, 0.0094, 0.6462], ["N", "2i", 0.2276, 0.1943, 0.3241], ["H", "2i", 0.069, 0.1125, 0.7958], ["H", "2i", 0.077, 0.7519, 0.9508], ["H", "2i", 0.1535, 0.3174, 0.905], ["H", "2i", 0.2128, 0.7583, 0.6878], ["H", "2i", 0.243, 0.8837, 0.9861], ["H", "2i", 0.2605, 0.2714, 0.1397], ["H", "2i", 0.3489, 0.6876, 0.9332], ["H", "2i", 0.347, 0.5573, 0.7444], ["H", "2i", 0.3662, 0.7571, 0.5158], ["H", "2i", 0.3831, 0.3178, 0.9148], ["H", "2i", 0.4374, 0.9536, 0.1328], ["H", "2i", 0.4908, 0.6872, 0.3239]], "relaxed_in": "r²SCAN+rVV10", "starting_structure": "a measured one from the Crystallography Open Database"}, "ground_state": {"method": "r²SCAN+rVV10", "program": "dft", "energy_above_hull_meV_per_atom": 188, "band_gap_eV": 1.93, "magnetic_order": "antiferromagnetic"}, "run_times": {"this_property": ["HSE06 single point with band energies (60 atoms, 18 k-points, bands at 6 k-points, spin-polarised): 2.2 min on 32 vCPUs (Intel Xeon)."]}}